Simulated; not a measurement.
{"formula": "BiSbF8", "space_group": "P2_1/m", "property": "refractive index and optical absorption", "method": {"name": "r²SCAN+rVV10 by independent particles, moved to HSE06's gap, without excitons, local fields, phonons or spin–orbit coupling", "program": "dft", "known_error": "In our tests on 54 crystals with direct gaps over 1.2 eV, it missed the refractive index measured below the gap by 3% on average, while Abbe numbers were about a quarter too high, and absorption near the edge was often only half the measured."}, "notes": ["Local fields would lower the index and the absorption most for light polarised perpendicular to its layers. In our tests on four layered semiconductors, that index less the one within the layers was 0.2 to 0.6 too high, so a large birefringence may be half the real one, and a small one many times too small or of the wrong sign. If p, d or f levels of Bi and Sb form a band edge, spin–orbit coupling mixes them, which can brighten a weak or forbidden transition, though not one that parity forbids, and can shrink the spread between polarisations.", "The onsets share the error of HSE06's gap. In our tests on 56 compounds of Tl, Pb or Bi, HSE06 without spin–orbit coupling missed the measured gap by 0.5 eV on average, and was usually too wide.", "Coordinates of k are in the reciprocal axes of the conventional cell.", "The remaining notes are on the crystal's structure and ground state.", "Without spin–orbit coupling, the gap in r²SCAN+rVV10 of a compound of Pb, Bi or Po can be far wider than the real one, as it is in PbTe and Bi₂Te₃.", "With spin–orbit coupling a gap in r²SCAN+rVV10 is usually too narrow, so it needn't be nearer the real one than the gap without."], "caution": "Some of these results are doubtful; see the notes after them.", "structure": {"cell": {"a": 6.265, "b": 6.631, "c": 7.128, "beta": 105.08}, "sites": [["Bi", "2e", 0.0764, 0.25, 0.4198], ["Sb", "2e", 0.6901, 0.25, 0.8118], ["F", "2e", 0.446, 0.25, 0.9137], ["F", "2e", 0.506, 0.25, 0.5545], ["F", "2e", 0.8831, 0.25, 0.068], ["F", "2e", 0.9546, 0.25, 0.7208], ["F", "4f", 0.1954, 0.5309, 0.6088], ["F", "4f", 0.2868, 0.0341, 0.1986]], "relaxed_in": "r²SCAN+rVV10", "starting_structure": "a guess, made by putting other elements into another crystal's structure, and relaxing or resizing it with learned potentials"}, "values": {"refractive_index_at_long_wavelengths": 1.6, "electronic_permittivity": 2.56, "refractive_index_at_589_nm": 1.62, "refractive_index_at_589_nm_by_polarisation": {"at 9° from c": 1.6, "nearly perpendicular to the bc plane": 1.61, "along b": 1.64}, "birefringence_at_long_wavelengths": 0.032, "birefringence_at_589_nm": 0.033, "abbe_number": 49, "onset_of_direct_absorption_at_1_per_μm_eV": 5.62, "onset_above_band_gap_eV": 0.43, "onset_of_direct_absorption_at_10_per_μm_eV": 6.19, "direct_absorption_at_589_nm_per_μm": 0, "efficiency_of_an_ideal_solar_cell_0.5_μm_thick_by_direct_absorption_percent": 0.0}, "ground_state": {"method": "r²SCAN+rVV10", "program": "dft", "energy_above_hull_meV_per_atom": 0, "magnetic_order": "none"}, "notes_on_the_results": {"notes": ["Every transition is moved up by 0.94 eV, which makes the least direct gap 5.29 eV, as in HSE06. The band gap in HSE06 is 5.19 eV, and without phonons nothing is absorbed between the two.", "The transition across r²SCAN+rVV10's least direct gap, at the zone-boundary point k = (0, 0, 0.5), is forbidden or nearly so: its Kane energy 2|p|²/m is under 0.01 eV. The first transition at that point whose mean Kane energy is 1 eV or more lies 0.93 eV higher.", "Direct absorption that is under 1 per μm, but can still matter in a thick piece, begins at the least direct gap of 5.29 eV.", "Some polarisation reaches 1 per μm at 5.53 eV, and at 5.86 eV all of them do, a spread of 0.33 eV. The first polarisation lies along c and the last nearly perpendicular to the bc plane, 86° apart.", "Up to 12 eV, the mean ε₂, smoothed, has peaks of 1.1 at 6.4 eV, 3.7 at 8.2 eV, 3.0 at 9.2 eV and 2.7 at 11.1 eV.", "Spin–orbit coupling, which is left out, narrows the least direct gap by 0.25 eV, and may move the onsets by as much.", "The remaining notes are on the crystal's structure and ground state.", "The crystal's relaxation began in space group P-1 with 20 atoms in the primitive cell, and ended within 0.03 Å of the higher symmetry of space group P2_1/m.", "An estimate puts this formula's other structure higher. It rests on a stored DFT result in the DFT code's r²SCAN+D4, shifted by a fit to the scale of the DFT code's r²SCAN+rVV10. Only the shift depends on a structure that a learned potential relaxed."]}, "run_times": {"this_property": ["HSE06 single point with band energies (20 atoms, 3×3×3 k-mesh, bands at 8 k-points): 43 s on 16 vCPUs (AMD EPYC).", "r²SCAN+rVV10 single point with independent-particle optics, 2 runs (20 atoms, 72 k-points): 19 s (1 k-point for the optics, 36 empty bands) and 7.0 min (61 empty bands) on 16 vCPUs (AMD EPYC).", "Together these used 2.1 vCPU-hours."]}}